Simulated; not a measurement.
{"material": "amorphous SiO₂/largely crystalline HfO₂ with an oxide layer of 50% Nb and 50% Zr, at 10.9×10¹⁴ cations/cm²", "family": "thinner and thicker dipole layers between amorphous silica and largely crystalline hafnia", "design": {"dopant": "Zr", "codopant": "Nb", "share": 50, "cations": 12}, "added_cations_1e14_per_cm2": {"Nb": 5.44, "Zr": 5.44}, "method": "Learned potentials made this structure. NEP89 quenched the two films, and PET-MAD relaxed them, and then, with every mass set to 25 u, melted the middle of the stack at 5000 K, held it at 3200 K for 4.5 ps, cooled it to 1400 K in 9 ps and then to 100 K, and relaxed it. r²SCAN at 500 eV (PAW, Γ point, dipole correction) then relaxed it for up to 12 steps, towards 0.12 eV/Å. Atoms tagged 0 stayed where the potentials put them, and those tagged 2 moved as one body. The undoped stacks' and crystalline oxides' values were calculated beforehand in the DFT code, with the same PAW files. A threshold shift is the vacuum step of a blank, which is the same stack with a layer of HfO₂, less this stack's. The blank's layer has as many cations as this one. What HSE06 adds to the blank is taken from a blank with eight. No cell was tested for whether bonds still join the silica to the hafnia.", "check_against_measurements": "At this dose the method failed its check. With La, Al and Y, mean shifts from the blank were 0.37 V off, where predicting no shift gives 0.29, though the three came out in the measured order. From the stack with no layer, which wasn't the check's zero, they were 0.20 V off. The measured values were interpolated or scaled from other doses, and the other elements and quantities are unchecked at this one. No measured shift was compared for Nb. No measured shift was compared for Zr.", "limits": "There is no silicon channel, gate metal or fixed charge, and the layer was put at the interface by hand. The potentials have no explicit long-range electrostatics. PET-MAD's energies favour large dipoles more than r²SCAN's do, so it probably exaggerates differences between layers. The slab's free faces can set its gap. The melt's height is fixed by an assumed volume for each oxide, which the added thickness mostly repeats.", "note": "This is one small glass. Its step scatters from glass to glass by 0.6 to 1.2 V, depending on the layer, so only the mean of many is a prediction. A state's shares are as the DFT code divides it among the atoms, and another division would give other shares.", "zero_of_the_shifts": "The blank only adds HfO₂ to HfO₂, which should shift nothing, yet its vacuum step lies 0.41 ± 0.05 V from that of the stack with no layer, for an unknown cause. So the zero of these shifts is unsure by about that much, and those from the blank were mostly more negative than the measured ones. This layer's mean shift is negative from the blank and positive from the stack with no layer, so the calculation doesn't show which way it moves a threshold.", "threshold_shift_of_all_cells_V": {"mean": -0.252, "standard_error": 0.07, "cells": 127, "mean_from_the_stack_with_no_layer": 0.148}, "r2SCAN": {"vacuum_step_hafnia_less_silica_eV": -1.556, "slab_gap_eV": 3.105, "highest_filled_state_shares": {"O": 0.94, "Si": 0.01, "Hf": 0.0, "Nb": 0.01, "Zr": 0.03}, "lowest_empty_state_shares": {"O": 0.32, "Si": 0.0, "Hf": 0.04, "Nb": 0.57, "Zr": 0.06}, "threshold_shift_V": -0.158, "largest_force_left_eV_per_angstrom": 0.166, "dopants": {"Nb": {"effective_coordination_number": 4.49, "oxygen_bond_angstrom": 1.9, "share_of_its_oxygens_on_Si": 0.12, "share_of_its_oxygens_on_Hf": 0.52}, "Zr": {"effective_coordination_number": 5.35, "oxygen_bond_angstrom": 2.086, "share_of_its_oxygens_on_Si": 0.28, "share_of_its_oxygens_on_Hf": 0.2}}, "Si_O_Si_bridges": 43, "oxygens_on_one_Si": 10, "O_O_bonds": 0}, "structure_from_the_learned_potentials": {"cell_angstrom": [10.5, 10.5, 31.0], "elements": "O Si Si O O Si Si O O Si O O O O O O Si Si O O O O O Si O O O O O Si O O Si Si Si O O O O O Si O Si O O Si O Si O O O O O O Si Si Si O Si O Si O O O O O Si Si Si O O O O O O O Hf O O Hf Hf O Hf O Hf O O Hf O O O Hf O O Hf O Hf O O Hf O O O O Hf O O O Hf Hf O O O Hf O Hf O Hf O O O Hf O Hf O Hf O O O Hf O O Hf O O Hf O Hf O O O Hf O O O O O O Nb O O Nb O O Nb O Zr O Nb O O Nb O O O O Zr O O O O O O Zr Zr O Zr O O Nb O O Zr", "tags": "011101101001001000001100111100000101100011010011010001100011010011011000122121121211212112122221111211222212211222212111211221121211122122112122111111111111111111111111111111111111111", "positions_angstrom": [[3.617, 1.126, 7.369], [0.931, 1.702, 13.613], [7.62, 0.567, 11.45], [8.197, 9.724, 12.119], [2.63, 7.328, 5.542], [6.754, 4.826, 10.855], [1.693, 0.965, 10.732], [6.095, 4.151, 5.779], [0.443, 4.259, 16.316], [1.507, 3.139, 6.165], [9.418, 0.23, 5.996], [1.876, 8.193, 9.934], [2.141, 4.634, 5.926], [0.182, 6.115, 5.988], [6.042, 10.472, 17.787], [10.441, 2.784, 5.832], [6.279, 2.517, 5.969], [1.749, 6.162, 6.318], [7.219, 9.412, 6.847], [8.988, 1.961, 7.919], [9.908, 1.878, 14.049], [8.651, 1.176, 10.379], [2.459, 2.173, 5.268], [8.832, 9.543, 6.948], [6.133, 3.368, 10.249], [4.334, 8.336, 11.024], [8.467, 7.508, 10.829], [2.191, 7.443, 12.316], [9.32, 8.074, 6.552], [2.61, 7.685, 8.638], [4.846, 8.746, 6.309], [6.202, 2.205, 7.568], [6.778, 5.261, 6.769], [8.613, 8.188, 12.317], [9.443, 6.507, 6.924], [0.566, 0.887, 9.572], [6.111, 0.544, 10.896], [1.699, 2.822, 7.76], [9.465, 6.393, 8.555], [7.808, 2.2, 5.517], [0.669, 6.839, 12.3], [8.307, 4.948, 10.41], [3.26, 8.761, 6.085], [7.743, 1.594, 16.154], [5.09, 1.649, 5.252], [9.194, 1.832, 6.294], [2.925, 1.678, 9.917], [2.733, 8.566, 11.258], [9.324, 9.931, 8.447], [0.172, 6.128, 10.925], [3.969, 6.852, 8.951], [2.619, 8.9, 7.563], [6.53, 4.688, 8.269], [10.215, 8.08, 12.669], [3.332, 10.394, 14.297], [3.077, 2.262, 8.396], [6.088, 8.315, 7.215], [6.265, 6.781, 6.725], [9.24, 6.249, 10.147], [1.706, 3.067, 14.147], [3.602, 1.123, 5.738], [1.117, 1.779, 11.993], [8.343, 5.433, 6.425], [1.749, 6.509, 7.926], [7.852, 7.473, 13.524], [5.821, 2.675, 14.239], [5.746, 3.326, 8.646], [9.523, 0.907, 9.078], [5.139, 7.442, 9.9], [5.972, 8.356, 8.848], [3.092, 10.142, 5.235], [4.138, 3.494, 8.496], [0.579, 8.868, 17.83], [0.231, 8.014, 23.741], [0.28, 9.765, 25.696], [9.469, 9.803, 21.548], [1.646, 9.764, 24.221], [8.546, 3.454, 18.217], [6.886, 2.507, 22.183], [6.894, 2.757, 24.24], [10.142, 9.746, 19.452], [5.483, 1.012, 23.751], [3.505, 3.114, 19.181], [4.47, 3.173, 21.082], [9.486, 4.508, 25.332], [9.468, 2.536, 22.043], [8.338, 9.761, 25.762], [8.683, 4.378, 21.682], [7.09, 6.601, 22.204], [8.006, 4.507, 23.953], [2.74, 4.994, 20.001], [6.894, 6.258, 24.239], [3.081, 9.762, 25.756], [8.34, 6.261, 25.761], [1.645, 2.763, 24.219], [4.282, 9.865, 21.588], [5.705, 8.112, 21.511], [0.541, 5.864, 18.374], [3.495, 2.428, 17.322], [6.898, 9.759, 24.235], [7.456, 4.594, 20.221], [10.328, 4.148, 20.295], [5.524, 2.757, 25.712], [5.479, 4.506, 23.753], [1.644, 6.264, 24.221], [2.76, 8.014, 23.937], [4.548, 6.381, 21.292], [8.009, 8.009, 23.948], [9.484, 8.01, 25.331], [3.517, 4.759, 21.946], [2.464, 7.643, 19.885], [5.48, 8.003, 23.753], [8.339, 2.757, 25.765], [9.486, 1.01, 25.33], [5.525, 6.255, 25.712], [3.088, 9.63, 19.915], [0.229, 4.512, 23.74], [5.251, 1.274, 21.42], [6.784, 0.903, 20.214], [8.06, 4.53, 14.683], [0.282, 2.763, 25.697], [0.629, 2.195, 20.878], [7.098, 5.203, 16.93], [4.228, 4.511, 25.334], [5.524, 9.759, 25.702], [0.84, 6.142, 20.434], [1.902, 6.027, 22.156], [2.763, 1.011, 23.935], [1.347, 0.173, 20.334], [4.228, 8.01, 25.334], [6.911, 9.755, 22.218], [4.031, 1.126, 19.654], [8.247, 0.925, 21.604], [2.759, 4.516, 23.938], [0.28, 6.261, 25.698], [8.764, 7.887, 21.748], [0.234, 1.017, 23.74], [4.229, 1.01, 25.332], [4.166, 0.496, 15.559], [1.992, 2.966, 22.06], [8.011, 1.01, 23.945], [6.704, 8.576, 18.319], [3.082, 2.762, 25.748], [3.082, 6.264, 25.753], [1.486, 2.765, 19.1], [1.68, 6.759, 15.709], [2.255, 10.094, 11.418], [4.897, 8.49, 19.548], [10.396, 3.383, 17.972], [4.589, 4.677, 18.477], [4.181, 0.393, 13.033], [1.47, 4.766, 14.812], [1.795, 0.454, 14.232], [9.391, 1.232, 19.839], [4.117, 6.509, 19.194], [3.171, 9.955, 17.91], [7.792, 1.35, 18.082], [3.701, 7.083, 17.452], [4.34, 0.762, 17.371], [0.601, 5.65, 13.425], [8.434, 9.769, 18.334], [0.424, 7.201, 17.059], [10.193, 7.848, 20.176], [5.496, 6.322, 14.637], [6.59, 7.855, 16.526], [7.415, 8.183, 20.285], [5.288, 1.814, 12.285], [7.424, 1.668, 12.652], [3.32, 5.139, 14.803], [3.416, 8.79, 14.545], [5.928, 6.194, 10.499], [9.692, 6.094, 21.799], [6.076, 2.639, 18.278], [5.118, 4.427, 13.731], [8.004, 2.577, 14.476], [10.202, 1.736, 17.402], [3.862, 7.125, 15.482], [6.031, 6.494, 18.905], [9.322, 7.053, 16.241], [6.624, 4.494, 18.492], [4.152, 3.47, 12.334], [6.603, 4.68, 12.426], [7.531, 6.467, 15.249]]}, "structure_after_r2SCAN": {"cell_angstrom": [10.5, 10.5, 31.0], "elements": "O Si Si O O Si Si O O Si O O O O O O Si Si O O O O O Si O O O O O Si O O Si Si Si O O O O O Si O Si O O Si O Si O O O O O O Si Si Si O Si O Si O O O O O Si Si Si O O O O O O O Hf O O Hf Hf O Hf O Hf O O Hf O O O Hf O O Hf O Hf O O Hf O O O O Hf O O O Hf Hf O O O Hf O Hf O Hf O O O Hf O Hf O Hf O O O Hf O O Hf O O Hf O Hf O O O Hf O O O O O O Nb O O Nb O O Nb O Zr O Nb O O Nb O O O O Zr O O O O O O Zr Zr O Zr O O Nb O O Zr", "tags": "011101101001001000001100111100000101100011010011010001100011010011011000122121121211212112122221111211222212211222212111211221121211122122112122111111111111111111111111111111111111111", "positions_angstrom": [[3.617, 1.126, 7.369], [0.867, 2.135, 13.606], [7.446, 0.726, 11.501], [8.0, 9.82, 12.056], [2.63, 7.328, 5.542], [6.796, 4.853, 10.861], [1.644, 1.061, 10.788], [6.095, 4.151, 5.779], [0.609, 4.669, 16.394], [1.507, 3.139, 6.165], [9.418, 0.23, 5.996], [1.905, 8.253, 9.932], [2.141, 4.634, 5.926], [0.182, 6.115, 5.988], [5.995, 11.164, 17.809], [10.441, 2.784, 5.832], [6.279, 2.517, 5.969], [1.749, 6.162, 6.318], [7.219, 9.412, 6.847], [8.988, 1.961, 7.919], [9.854, 2.478, 13.999], [8.456, 1.216, 10.335], [2.459, 2.173, 5.268], [8.832, 9.543, 6.948], [6.106, 3.431, 10.258], [4.332, 8.384, 11.019], [8.432, 7.569, 10.798], [2.176, 7.593, 12.347], [9.32, 8.074, 6.552], [2.61, 7.685, 8.638], [4.846, 8.746, 6.309], [6.202, 2.205, 7.568], [6.778, 5.261, 6.769], [8.575, 8.343, 12.241], [9.443, 6.507, 6.924], [0.452, 0.922, 9.706], [5.919, 0.805, 11.032], [1.699, 2.822, 7.76], [9.465, 6.393, 8.555], [7.808, 2.2, 5.517], [0.634, 7.049, 12.304], [8.328, 4.999, 10.37], [3.26, 8.761, 6.085], [7.787, 2.2, 16.194], [5.09, 1.649, 5.252], [9.194, 1.832, 6.294], [2.864, 1.719, 9.914], [2.737, 8.675, 11.256], [9.324, 9.931, 8.447], [0.158, 6.233, 10.973], [3.969, 6.852, 8.951], [2.619, 8.9, 7.563], [6.53, 4.688, 8.269], [10.198, 8.346, 12.517], [3.175, 10.907, 14.307], [3.077, 2.262, 8.396], [6.088, 8.315, 7.215], [6.265, 6.781, 6.725], [9.246, 6.314, 10.148], [1.736, 3.462, 14.102], [3.602, 1.123, 5.738], [1.121, 1.988, 12.004], [8.343, 5.433, 6.425], [1.749, 6.509, 7.926], [7.901, 7.624, 13.497], [5.749, 2.973, 14.296], [5.746, 3.326, 8.646], [9.441, 0.911, 9.116], [5.131, 7.451, 9.912], [5.972, 8.356, 8.848], [3.092, 10.142, 5.235], [4.138, 3.494, 8.496], [0.509, 9.501, 17.835], [0.218, 8.785, 23.825], [0.266, 10.536, 25.779], [9.467, 10.554, 21.618], [1.632, 10.535, 24.304], [8.666, 4.036, 18.322], [6.876, 3.223, 22.262], [6.881, 3.528, 24.323], [10.18, 10.475, 19.464], [5.47, 1.783, 23.834], [3.593, 3.81, 19.208], [4.469, 3.877, 21.146], [9.473, 5.279, 25.415], [9.485, 3.264, 22.16], [8.325, 10.532, 25.845], [8.782, 5.129, 21.813], [7.106, 7.375, 22.292], [7.992, 5.278, 24.036], [2.777, 5.709, 20.048], [6.881, 7.029, 24.323], [3.068, 10.533, 25.839], [8.327, 7.032, 25.845], [1.632, 3.534, 24.302], [4.271, 10.575, 21.67], [5.709, 8.843, 21.586], [0.494, 6.567, 18.42], [3.558, 3.091, 17.354], [6.884, 10.53, 24.318], [7.553, 5.308, 20.338], [10.423, 4.881, 20.489], [5.511, 3.528, 25.795], [5.466, 5.278, 23.836], [1.631, 7.035, 24.304], [2.747, 8.785, 24.02], [4.567, 7.108, 21.348], [7.996, 8.78, 24.031], [9.471, 8.781, 25.414], [3.517, 5.484, 22.008], [2.483, 8.342, 19.904], [5.467, 8.774, 23.836], [8.326, 3.528, 25.848], [9.473, 1.781, 25.414], [5.512, 7.026, 25.795], [3.095, 10.344, 20.002], [0.216, 5.283, 23.823], [5.274, 1.979, 21.48], [6.804, 1.639, 20.255], [7.414, 4.972, 14.824], [0.268, 3.534, 25.78], [0.649, 2.93, 21.001], [7.484, 5.975, 17.192], [4.214, 5.282, 25.417], [5.51, 10.53, 25.786], [0.858, 6.873, 20.482], [1.925, 6.783, 22.218], [2.75, 1.782, 24.018], [1.365, 0.862, 20.412], [4.214, 8.781, 25.417], [6.87, 10.566, 22.294], [4.076, 1.811, 19.696], [8.258, 1.675, 21.664], [2.745, 5.287, 24.021], [0.267, 7.032, 25.781], [8.793, 8.646, 21.82], [0.22, 1.788, 23.823], [4.216, 1.781, 25.415], [4.008, 0.988, 15.594], [2.014, 3.703, 22.174], [7.998, 1.78, 24.028], [6.718, 9.287, 18.396], [3.069, 3.533, 25.831], [3.069, 7.035, 25.836], [1.552, 3.438, 19.206], [1.702, 7.2, 15.739], [2.226, 10.188, 11.464], [4.898, 9.201, 19.612], [10.478, 3.805, 18.004], [4.672, 5.405, 18.548], [3.898, 1.066, 13.045], [1.572, 5.139, 14.837], [1.603, 0.87, 14.352], [9.451, 1.982, 19.935], [4.128, 7.226, 19.234], [3.083, 10.616, 17.996], [7.766, 2.046, 18.149], [3.747, 7.753, 17.458], [4.263, 1.358, 17.372], [0.518, 5.978, 13.542], [8.408, 10.5, 18.451], [0.438, 7.822, 17.05], [10.22, 8.608, 20.258], [5.473, 6.892, 14.757], [6.734, 8.548, 16.604], [7.408, 8.949, 20.38], [5.252, 2.302, 12.334], [7.378, 1.798, 12.749], [3.392, 5.56, 14.852], [3.351, 9.298, 14.472], [5.922, 6.218, 10.582], [9.733, 6.871, 21.887], [6.152, 3.424, 18.373], [5.383, 4.9, 13.884], [7.889, 3.012, 14.427], [10.278, 2.138, 17.507], [3.751, 7.64, 15.47], [6.071, 7.229, 18.984], [9.398, 7.629, 16.149], [6.735, 5.248, 18.635], [4.305, 4.086, 12.452], [6.835, 4.572, 12.426], [7.482, 7.06, 15.394]]}, "run_times": ["melt and quench of 2 cells with the learned potential PET-MAD, 64 runs (183 atoms): 2,606 to 5,944 s each on 4 vCPUs (AMD EPYC, Intel Xeon).", "r²SCAN relaxation, 127 runs (183 atoms): 111 to 763 s each on 16 vCPUs (AMD EPYC, Intel Xeon).", "HSE06 single point, 4 runs (183 atoms): 611 to 882 s each on 16 vCPUs (AMD EPYC, Intel Xeon)."]}